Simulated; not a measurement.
{"film": "amorphous In–Zn oxide (In:Zn = 2:1)", "defect": "one added H", "method": "Plane-wave PAW DFT in VASP 6.6.1, with the potentials In_d, Ga_d_GW, Zn, O and H, at 450 eV, in a periodic amorphous cell of about 72 metal atoms, made self-consistent at the one k-point (¼, ¼, ¼). Each run begins with a rough one in PBEsol, which in a charged cell gives a BRMIX warning, as it starts from neutral atoms. Every run is a single point at a structure that r²SCAN relaxed in our DFT code, in a cell that a learned potential had quenched. A defect's structure is a minimum from a search about one site. It needn't be the lowest there, nor its charge the stable one. The cell has one defect for about 100 O, and a uniform background cancels any charge. Its O are matched to the perfect film's by the least movement, which also names any vacant site, and a distance from the defect is from the nearest of that site and its H. r²SCAN and LAK are meta-GGAs, and HSE06 is a screened hybrid. A shift is a core electron's binding energy, as XPS sees it, less its element's mean in the perfect cell. An initial-state shift has no hole, and is that of the depth of r²SCAN's 1s level, for the metals too. A shift with the hole comes from the cost in total energy of taking an electron from one atom's O 1s, In 3d, Ga 2p or Zn 2p shell and out of the cell, while the valence electrons relax, without spin, and the atoms and the other core electrons are held. That cost less the 1s level's depth is set against its mean over eight O, or two atoms of that metal, drawn at random from the perfect cell, and the difference is added to the initial-state shift. A defect's cell is aligned with the perfect one on the levels of the half of the atoms that lie furthest from the defect. The atoms described are any hydroxyl's O, the nearest metal to any H on metal and, where electrons are trapped, the nearby metal or pair of metals whose spheres gain most s electrons in r²SCAN. Beside an H, those must also match the metals that hold the electrons in our DFT code. If that leaves no O or no metal, the most changed one is added, which is that within 4 Å whose 1s level the defect moves most, up or down. In, Ga and Zn count as bonded to O within 2.65, 2.35 and 2.5 Å, and to H within 2.45, 2.2 and 2.25, and H to O within 1.3.", "film's_making": "The film is modelled by 8 cubic, periodic and stoichiometric cells of 168 atoms, with no surface and no hydrogen of their own. A learned potential cooled each from a melt, at 30 K/ps from 1,900 to 700 K, at no pressure. Most compositions were cooled more slowly, but those like this one then tend to crystallise. r²SCAN relaxed the cells to zero pressure, though a cube keeps a shear stress of about 1 GPa, and aged them: it put a vacancy (neutral, and +2) or a proton at each O, or a hydride beside each metal atom, relaxed, undid that and relaxed again, and kept any form that was over 0.04 eV lower with no O–O or metal–metal bond. A wider search can still find lower ones. A sputtered or ALD film isn't made so, and its structure may differ.", "known_errors": "An initial-state shift can have the wrong sign beside a defect: in our first 450 or so defects, r²SCAN's hole added 0.4 to 1.0 eV at a hydroxyl, and took 0.3 to 1.0 eV from a metal with trapped electrons, 0.2 ± 0.1 from a hydride's metal and 0.1 ± 0.2 from an O beside a vacancy. Beside a charged defect that was alone, with no free carriers, the shifts would be roughly 0.2 eV higher for each positive charge and lower for each negative one, which can be 100% of them, and that isn't added. The few drawn atoms leave the zero of the shifts with a hole unsure by about 0.04 eV, or 8% of a shift of 0.5 eV. In five defects' cells, a cutoff of 600 eV or four k-points moved r²SCAN's shifts by at most 0.01 eV, or 2% of their mean size. Between gases, such shifts were within about 5% of those of PySCF with all electrons, though each metal had only two or three gases. No larger cell was tried, and no second code has repeated a film.", "lab_check": "Against hydroxyls' measured O 1s shifts in eight crystalline hydroxides and oxyhydroxides, r²SCAN's were 14% (0.16 eV) off on average, mostly too small, which passes our bar of 25%. LAK's and HSE06's were 12% off. In amorphous InGaZnO₄, ZnGa₂O₄ and ZnAl₂O₄, seven separations of O 1s from a metal's line, less the same in that metal's own oxide, were 92% (0.23 eV) off in r²SCAN, which misses that bar, though the sources themselves scatter by 0.1 to 0.3 eV. The shifts of metal–metal bonds in GaSe and InSe had the right sign and were 33% too small, but are too few for a test. No shift at a vacancy or a hydride was checked.", "series": "XPS shifts: added H atoms in amorphous In–Zn oxide (In:Zn = 2:1)", "cell": {"name": "cell 3, site 156", "atoms_with_no_defect": "In48 Zn24 O96", "side_Å": 13.03, "film's_density_g/cm³": 6.48}, "charge": "−1", "hydrogen_is": "H on metal", "atoms_within_4_Å_of_the_defect_or_described_below,_by_their_numbers_in_this_cell,_xyz_in_Å": "H 168: 0.00 0.00 0.00; Zn 50: 0.38 -0.95 1.50; In 31: -1.22 0.96 -1.02; Zn 48: 2.13 0.54 -0.53; O 130: 1.32 -0.24 -2.13; O 143: 2.28 -0.89 0.99; O 151: -2.71 -0.40 -0.32; Zn 63: 0.39 -1.91 -2.15; O 164: 0.30 0.43 2.87; O 156: -1.93 2.12 0.72; O 116: -1.06 -2.19 1.75; O 72: 2.25 2.08 0.63; O 99: -0.17 2.80 -1.43; O 98: -1.06 -2.97 -1.43; In 18: -2.40 -2.49 0.15; Zn 70: 1.74 1.79 2.60; In 21: -1.30 1.97 2.82; O 155: 1.66 -3.28 -1.02; Zn 69: -3.62 0.92 1.06; O 158: -2.14 1.71 -2.84; O 121: -0.92 -1.27 -3.65", "about_this_form": ["The perfect film here is a lower form of the cell, to which the search for this defect led, though the drawn atoms are the first form's.", "This form came from a search for H on metal, which usually isn't the lowest at this charge: in r²SCAN a hydroxyl beside a metal–metal bond is often lower."], "atoms": [{"line": "O 1s of atom 130", "is": "the most changed O within 4 Å", "neighbours_(and_how_many_O_each_metal_has)": "Zn at 1.91 Å (5 O), Zn at 1.96 Å (4 O), In at 2.12 Å (5 O)", "from_the_defect_Å": 2.52, "in_the_perfect_film": "Zn at 1.98 Å (4 O), Zn at 2.02 Å (5 O), Zn at 2.08 Å (4 O), In at 2.10 Å (5 O)", "moved_from_there_Å": 1.8, "initial-state_shift_in_r²SCAN_eV": -0.35, "of_which_the_change_from_the_perfect_film_eV": -0.61, "shift_with_the_hole_eV": {"r²SCAN": -0.43, "LAK": -0.44, "HSE06": -0.49}}, {"line": "Zn 2p of atom 50", "is": "the nearest metal to an H on metal", "neighbours": "O at 1.92, 1.95 and 1.97 Å; H at 1.81 Å; nearest metal Zn at 3.06 Å", "from_the_defect_Å": 1.81, "in_the_perfect_film": "O at 1.93, 1.98, 2.01 and 2.08 Å; nearest metal Zn at 2.86 Å", "moved_from_there_Å": 0.18, "initial-state_shift_in_r²SCAN_eV": 0.56, "of_which_the_change_from_the_perfect_film_eV": 0.45, "shift_with_the_hole_eV": {"r²SCAN": 0.35, "LAK": 0.31, "HSE06": 0.37}}], "other_atoms_within_4_Å": {"columns": "the atom (and its neighbours), its distance from the defect in Å, its initial-state shift in r²SCAN, and the change in that from the perfect film, in eV", "rows": ["In 31 (4 O and 1 H, was 5 O) 1.85 0.52 0.38", "Zn 48 (4 O) 2.26 0.02 0.03", "O 143 (In2Zn2) 2.64 0.38 0.05", "O 151 (In3Zn) 2.76 -0.06 -0.05", "Zn 63 (5 O) 2.90 -0.60 -0.31", "O 164 (In2Zn2) 2.92 0.17 0.03", "O 156 (In3Zn) 2.96 0.25 0.03", "O 116 (InZn2) 3.00 0.09 0.07", "O 72 (InZn3) 3.13 0.11 -0.01", "O 99 (In4) 3.15 0.01 0.13", "O 98 (In3Zn) 3.46 -0.30 0.01", "In 18 (6 O) 3.47 0.09 -0.07", "Zn 70 (4 O) 3.61 -0.01 0.02", "In 21 (6 O) 3.68 -0.32 0.07", "O 155 (In3Zn) 3.81 -0.06 -0.15", "Zn 69 (5 O) 3.89 -0.46 -0.07", "O 158 (In3Zn) 3.95 0.29 0.03", "O 121 (In3Zn) 3.97 -0.65 -0.31"]}, "initial-state_shifts_in_r²SCAN_of_the_cell's_96_O": {"mean_change_from_the_perfect_film_of_the_12_within_4_Å_eV": -0.06, "greatest_eV": {"here": 0.89, "at_the_same_sites_in_the_perfect_film": 0.8}, "number_over_+0.8_eV": {"here": 2, "at_the_same_sites_in_the_perfect_film": 0}}, "rough_addition_to_the_shifts_beside_the_defect_if_it_were_alone,_with_no_background_or_free_carriers,_as_a_point_charge_in_the_film's_calculated_static_permittivity_eV": -0.18, "mean_seconds_for_one_hole_on_16_vCPUs,_with_the_last_two_starting_from_r²SCAN's_orbitals": {"the start in PBEsol": 237, "r²SCAN": 418, "LAK": 501, "HSE06": 2528}, "run_times": ["r²SCAN ground state, with core levels and field gradients, in VASP, 2 runs (168 to 169 atoms): 611 to 729 s each on 16 vCPUs (AMD EPYC, Intel Xeon).", "single points with a core hole in r²SCAN, then LAK, then HSE06, in VASP, 2 runs (169 atoms): 3,244 to 4,127 s each on 16 vCPUs (AMD EPYC, Intel Xeon).", "LAK ground state, with core levels and field gradients, in VASP (169 atoms): 570 s on 16 vCPUs (Intel Xeon).", "HSE06 ground state, with core levels and field gradients, in VASP (169 atoms): 2,130 s on 16 vCPUs (Intel Xeon)."]}